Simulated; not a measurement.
{"formula": "Rb3Mg2PuBr9", "space_group": "P-3m1", "property": "magnetic ground state among collinear orders", "method": {"name": "r²SCAN+rVV10", "program": "dft", "known_error": "On compounds of Ce, Yb and the actinides in our tests, it told rightly whether a magnet has a net moment or is an antiferromagnet in 29 of 41, and gave moments to 30 of 43 that have no magnetic order."}, "notes": ["The moments are spins alone, and a site's is that within a sphere whose radius is about 0.4 of its atom's shortest bond.", "The values with spin–orbit coupling rest on a further run, with no atom moved and the spins started along c. All the others leave it out. A small change in an actinide's spin doesn't show that the coupling matters little.", "A partly filled 5f shell has several states in r²SCAN, and a calculation can end in one that is up to 0.1 eV per atom above the lowest, with another gap and another ranking of the magnetic orders. In our tests, r²SCAN's volumes for metals with moments on plutonium ran from 6% too small to 10% too large. In our tests, r²SCAN put plutonium's dihalides, Pu₂Cl₅ and Pu₂Br₅ 50 to 150 meV per atom below mixtures of the metal and the trihalide. That is doubtful, since a study of the phase diagram of Pu and PuCl₃ found no lower chloride (Los Alamos report LADC-5728).", "The moments on plutonium are the spins alone, without the orbital moment, which opposes the spin and is usually as large or larger. The real moments on plutonium, and their order, may be quite different, and in many such metals they vanish. With five 5f electrons plutonium's real moment is about 1 μB at most, and with six it is zero, so a larger spin here doesn't mean a larger real moment.", "DFT can miss strong correlation in the 5f bands of plutonium, so the real states at the Fermi level may be quite different.", "Without a U, r²SCAN+rVV10 can turn an insulating oxide or halide with moments into a metal.", "r²SCAN+rVV10 can give a metal moments that are too large, or that the real one lacks, and can choose the wrong order."], "caution": "Some of these results are doubtful; see the notes after them.", "values": {"magnetic_order": "ferromagnetic", "kind_of_order_is_decided_in_this_method": false, "net_moment_μB_per_formula_unit": 6.0, "magnetisation_T": 0.14, "site_moments_μB": {"Pu": 5.48}, "spin_polarisation_at_fermi_level_percent": null, "with_spin_orbit": {"sizes_of_spin_moments_μB": {"Pu": 5.29}, "net_spin_moment_μB_per_formula_unit": 5.81}, "without_it_on_the_same_k_points": {"sizes_of_spin_moments_μB": {"Pu": 5.47}, "net_spin_moment_μB_per_formula_unit": 6.0}, "list_of_orders": [{"order": "parallel spins", "energy_meV_per_magnetic_atom": 0}, {"order": "spins opposed in none of the Pu–Pu pairs at 7.71 Å and all at 9.57 Å", "energy_meV_per_magnetic_atom": 1.4}, {"order": "spins opposed in 2/3 of the Pu–Pu pairs at 7.71 Å and all at 9.57 Å", "energy_meV_per_magnetic_atom": 3.9}, {"order": "spins opposed in 2/3 of the Pu–Pu pairs at 7.71 Å and none at 9.57 Å", "energy_meV_per_magnetic_atom": 4.3}]}, "structure": {"cell": {"a": 7.709, "c": 9.573}, "sites": [["Rb", "1a", 0, 0, 0], ["Rb", "2d", "1/3", "2/3", 0.3191], ["Mg", "2d", "1/3", "2/3", 0.8452], ["Pu", "1b", 0, 0, 0.5], ["Br", "3e", 0.5, 0, 0], ["Br", "6i", 0.1744, 0.8256, 0.683]], "relaxed_in": "r²SCAN+rVV10", "starting_structure": "a calculated one from the Alexandria database"}, "ground_state": {"method": "r²SCAN+rVV10", "program": "dft", "energy_above_hull_meV_per_atom": 53}, "notes_on_the_results": {"notes": ["By their coarse meshes of k-points, the list's energies can be several meV off.", "The runs in the list of orders may have filled the orbitals otherwise than the ground state, in which case their energies don't measure only the coupling of its spins.", "The magnetic order is undecided, since the lowest states are too close to rank with confidence. One of them has opposed spins and no net moment, and the values are for another.", "This is the lowest state found from 11 collinear starts. The list's distances and energies, per Pu, are from rougher runs with fewer k-points, on one structure close to the final one. With the two compared states relaxed and with the full k-points, the best other state lies 1.2 meV per Pu higher.", "Parallel spins gain 139 meV per Pu on leaving the crystal's symmetry, under which the electrons share a degenerate level's orbitals equally. That comes from filling some of those orbitals rather than others, together with the distortion, and mostly from the filling if the atoms hardly move.", "Spin–orbit coupling, which the search of orders leaves out, splits an f shell's levels by itself, so the real crystal may gain nothing by distorting.", "A distortion to a lower symmetry shifts atoms by up to 0.02 Å, which is averaged out in the structure that is given.", "No value is given for the spin polarisation at the Fermi level, since the states vary too steeply with energy there for an average to describe them."]}}